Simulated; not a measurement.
{"formula": "GdSI", "space_group": "Pmmn", "property": "effective masses", "method": {"name": "r²SCAN+rVV10 without spin–orbit coupling or phonons, as the bare bands' conductivity masses, averaged over each edge's carriers at 300 K", "program": "The DFT code and BoltzTraP2 26.3.1", "known_error": "We have no test on magnets or on bands as narrow as its electrons', whose masses depend strongly on the functional, and whose real carriers often hop as small polarons."}, "notes": ["The layers lie in the ab plane.", "A carrier's mass is the harmonic mean over directions.", "The distance to the next band is the least at one k-point, among the states within 0.1 eV of the edge.", "The masses are averaged over magnetic domains.", "Spin–orbit coupling on its heavy atoms can change the masses markedly.", "The moments are held in their order, which a real crystal may have lost at 300 K. Another order, even of nearly the same energy, can halve or double a heavy mass.", "The remaining notes are on the crystal's structure and ground state.", "The gap in r²SCAN+rVV10 is typically 20 to 30% too narrow, by our tests.", "With spin–orbit coupling a gap in r²SCAN+rVV10 is usually too narrow, so it needn't be nearer the real one than the gap without.", "r²SCAN+rVV10 can choose the wrong magnetic order, or give one to a crystal that really has none."], "values": {"electron_mass_mₑ": 6.2, "electron_masses_by_direction_mₑ": {"along a": 3.6, "along b": 5.4, "along c": 44}, "electron_mass_within_layers_mₑ": 4.3, "electron_density_of_states_mass_mₑ": 8.4, "effective_density_of_conduction_states_at_300_K_per_cm3": 6.1e+20, "distance_to_the_next_conduction_band_of_its_spin_eV": 0.0, "hole_mass_mₑ": 1.1, "hole_masses_by_direction_mₑ": {"along c": 0.78, "along a": 1.4, "along b": 1.4}, "hole_mass_within_layers_mₑ": 1.4, "hole_density_of_states_mass_mₑ": 1.9, "effective_density_of_valence_states_at_300_K_per_cm3": 6.5e+19, "distance_to_the_next_valence_band_of_its_spin_eV": 0.0}, "structure": {"origin_choice": 2, "cell": {"a": 4.232, "b": 5.376, "c": 9.202}, "sites": [["Gd", "2a", 0.25, 0.25, 0.1248], ["S", "2b", 0.25, 0.75, 0.0688], ["I", "2b", 0.25, 0.75, 0.6346]], "relaxed_in": "r²SCAN+rVV10", "starting_structure": "a calculated one from the Materials Project"}, "ground_state": {"method": "r²SCAN+rVV10", "program": "dft", "energy_above_hull_meV_per_atom": 14, "magnetic_order": "antiferromagnetic"}, "notes_on_the_results": {"notes": ["The magnetic cell is twice as large as the crystal's primitive cell. That folds the bands, so the next band can be the same one, brought from another wavevector.", "The remaining notes are on the crystal's structure and ground state.", "The crystal lies 14 meV per atom above another structure of this formula, one built by analogy with a form of SmSI, in space group R-3m."]}, "run_times": {"this_property": ["r²SCAN+rVV10 single point with band energies, 7 runs (12 atoms, 108 k-points, spin-polarised): from 18 s (bands at 2 k-points) to 82 s (bands at 320 k-points) on 16 vCPUs (AMD EPYC), summing to 5.1 min.", "BoltzTraP2, band interpolation and Boltzmann transport (12 atoms, 40 bands, 624 irreducible k-points): 46 s on 4 vCPUs (AMD EPYC).", "Together these used 84 vCPU-minutes."]}}